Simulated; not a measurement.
{"material": "amorphous Al₅₅Si₂₆B₁₉ oxide", "nominal_atomic_percent": {"Al": 20.91, "B": 7.22, "O": 61.98, "Si": 9.89}, "how_its_cells_were_made": "The learned potential PET-MAD-S 1.6 cooled 6 melts of about 100 atoms (starting temperature 3900 to 4500 K) at 110 to 120 K/ps, with its pressure corrected to DFT's, to 45% of their starting temperature, and then to 300 K in a few ps. VASP, in r²SCAN+rVV10 without spin, then relaxed each glass's atoms and volume at 0 K. Springs kept the hot anions from pairing. So fast a quench leaves more disorder than a real glass has, and the composition may really crystallise or unmix.", "cell": "Number 6 of 6. One cell's values scatter about the glass's.", "atoms_in_the_cell": {"Al": 21, "B": 7, "O": 62, "Si": 10}, "structure": {"method": "A learned potential's quench, last relaxed in r²SCAN+rVV10 by our DFT code.", "cubic_cell_side_angstrom": 10.74, "positions_angstrom": {"Al": [[8.37, 1.39, 7.8], [0.27, 7.28, 4.68], [2.35, 7.8, 10.08], [6.54, 9.93, 2.82], [0.81, 1.06, 7.94], [9.48, 0.59, 10.08], [7.09, 8.18, 5.43], [2.72, 6.28, 5.63], [8.6, 5.75, 4.8], [10.66, 5.46, 9.11], [2.19, 3.01, 2.48], [2.54, 6.1, 2.96], [5.07, 5.95, 10.41], [4.22, 2.66, 0.4], [1.23, 8.75, 7.14], [7.46, 5.32, 7.8], [8.59, 3.74, 9.72], [6.48, 6.65, 2.67], [3.9, 2.98, 6.06], [2.91, 0.06, 2.44], [0.91, 2.55, 10.49]], "B": [[9.49, 6.13, 2.27], [7.5, 5.48, 0.86], [4.64, 4.44, 2.01], [8.49, 9.5, 0.97], [9.4, 8.07, 6.73], [2.8, 0.25, 6.42], [0.73, 6.5, 0.81]], "O": [[0.93, 5.34, 7.7], [5.0, 2.93, 2.05], [5.22, 2.26, 9.84], [9.84, 6.41, 3.52], [3.15, 4.48, 2.65], [10.46, 1.44, 0.62], [1.22, 0.07, 2.26], [1.76, 6.85, 1.59], [3.19, 1.68, 3.21], [5.63, 8.29, 2.7], [7.28, 10.02, 1.28], [3.89, 10.48, 9.15], [5.77, 5.84, 8.78], [8.91, 5.43, 8.91], [2.61, 4.29, 6.02], [1.49, 10.56, 6.88], [9.54, 0.45, 3.03], [5.41, 5.3, 2.7], [1.64, 1.04, 9.61], [9.09, 9.75, 10.53], [1.45, 5.94, 4.3], [4.98, 2.88, 4.71], [3.84, 7.08, 10.35], [1.66, 7.74, 5.83], [7.27, 6.8, 4.28], [5.6, 0.6, 3.21], [10.58, 3.85, 9.96], [3.45, 9.51, 3.43], [3.56, 0.66, 0.82], [8.14, 5.97, 2.03], [9.95, 0.52, 8.33], [2.36, 2.93, 0.67], [2.95, 1.49, 6.02], [0.54, 2.59, 2.76], [7.15, 3.68, 8.49], [8.28, 8.78, 6.57], [9.64, 6.95, 5.87], [2.51, 8.45, 8.34], [2.07, 9.37, 0.03], [10.38, 8.38, 7.64], [8.55, 1.98, 9.57], [6.5, 6.4, 0.64], [7.8, 9.49, 4.03], [4.0, 6.45, 6.78], [5.42, 8.67, 5.2], [6.73, 6.71, 6.79], [7.77, 4.3, 0.39], [3.75, 10.04, 6.6], [5.21, 8.39, 8.12], [1.19, 2.72, 7.76], [8.89, 2.09, 6.31], [10.51, 8.94, 4.26], [10.28, 5.97, 1.17], [0.01, 3.81, 5.71], [4.49, 4.52, 0.55], [0.89, 6.66, 10.15], [3.69, 6.96, 4.04], [4.8, 3.19, 7.48], [9.22, 8.79, 1.94], [8.72, 4.05, 4.14], [6.65, 1.21, 7.82], [8.34, 4.75, 6.36]], "Si": [[5.31, 6.86, 7.57], [2.77, 10.72, 10.3], [4.84, 1.99, 3.42], [5.91, 2.52, 8.41], [1.16, 4.02, 6.8], [9.14, 3.49, 5.59], [9.34, 9.58, 3.39], [4.48, 8.4, 3.93], [3.93, 9.32, 8.04], [0.04, 1.13, 2.26]]}}, "density": {"method": "The volume that VASP's r²SCAN+rVV10 gave after the learned potential's quench.", "known_error": "It was 4% from the measured density (root mean square) in 45 oxide glasses and dense films.", "g_per_cm3": 2.57}, "thermal_conductivity": {"method": "Calculated by the harmonic theory of Allen and Feldman, in r²SCAN+rVV10 without spin, by our plane-wave PAW DFT code. That relaxed the cell's atoms again at its volume, to 0.003 eV/Å, and found its force constants by perturbation theory, at 500 eV and Γ. They were interpolated to 4×4×4 wavevectors, with the long-ranged forces of the Born charges. A mode's diffusivity sums its couplings to the others by the heat flux, and we gave that sum's delta function a Gaussian's standard deviation of 1.6 meV, which is four spacings of the lower half of the modes. The modes have Bose–Einstein statistics, and the structure is frozen at every temperature. Anharmonicity, the long free paths of sound waves, any electrons' heat and a film's interfaces are left out.", "known_error": "It usually reads low, and it failed its check on films. For about 55 bulk oxide glasses at room temperature, it gave a median 0.8 of the measured value, and 0.65 to 1.1 for eight in ten. About a quarter of those were measured as diffusivities, which we multiplied by our own heat capacities. For 19 oxide and nitride films the median was 0.8 too, but that range was 0.5 to 1.6, and it predicted the changes between one laboratory's films no better than assuming none. In–Zn and In–Ga–Zn oxides read 0.45 to 0.75, and no oxide of Hf or Zr could be checked. Other temperatures are nearly unchecked, and the cold values can be much lower still, as Si₃N₄'s was at 100 K.", "at_300_k_w_per_m_k": 0.907, "along_x_y_and_z_at_300_k_w_per_m_k": [1.03, 0.847, 0.84], "by_temperature_w_per_m_k": {"100 K": 0.406, "150 K": 0.591, "200 K": 0.728, "250 K": 0.831, "300 K": 0.907, "400 K": 1.01, "500 K": 1.07, "600 K": 1.11}}, "dielectric_response": {"method": "Perturbation theory in r²SCAN+rVV10 by our DFT code, on a shifted 2×2×2 mesh, with the ions' part from the harmonic modes at Γ. One soft mode can dominate that part in a cell.", "known_error": "These weren't themselves checked against measurements. In 356 oxide cells both constants were a median 2% above those of a method in VASP, whose static constant erred by about 25% against measured oxides. That one was 1.6 to 1.8 times too high for five of nine films with much La or Zr, and only 0.4 to 0.6 of the four highest measured constants, those of Nb₂O₅, SrTa₂O₆, LaLuO₃ and a bismuth borate.", "electronic_dielectric_constant": 2.43, "static_dielectric_constant": 5.69, "mean_born_charges_e": {"Al": 2.72, "B": 2.16, "O": -1.66, "Si": 3.06}}, "run_times": ["r²SCAN+rVV10 relaxation, perturbation theory with a field and Allen–Feldman sums in our DFT code (100 atoms): 482 s on 16 vCPUs (AMD EPYC)."]}